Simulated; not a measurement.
{"formula": "NaCN2H", "space_group": "Pbcm", "property": "infrared spectrum", "method": {"name": "r²SCAN, from the harmonic vibrations at Γ and the Born charges", "program": "dft", "known_error": "In our tests of r²SCAN on 200 measured infrared and Raman lines of 41 crystals, half of the frequencies were within 1.6% and nine in ten within 7%, soft ones worst, but no intensity was compared with a measurement."}, "notes": ["By symmetry, the optical modes are 9Ag + 10B1g + 6B2g + 5B3g, seen in Raman spectra alone; 5B1u + 9B2u + 8B3u, seen in infrared spectra alone; and 5Au, seen in neither.", "Only a few kinds of bond are examined in naming a mode's motion, so it may also stretch others.", "The lines are at their harmonic, transverse frequencies. Stability away from Γ wasn't calculated. Intensities are areas, averaged over directions and for a mole of the formula as it's written. A relative one has the largest as 100, and is null where symmetry forbids the line. Brackets give the direction of the field that is absorbed. Only the main shares of the kinetic energy are given.", "Harmonic stretches of bonds to H lie several per cent above the real ones.", "The remaining notes are on the crystal's structure and ground state.", "The gap in r²SCAN is typically 20 to 30% too narrow, by our tests."], "values": {"infrared_active_lines": 22, "strongest_line_cm-1": 2170, "its_intensity_km_per_mol": 1044, "total_intensity_km_per_mol": 2151, "highest_polar_longitudinal_frequency_cm-1": 3467, "lines": [{"frequency_cm-1": 65, "symmetry": "B2g", "relative_intensity": null, "raman_active": true, "kinetic_energy": "Na 50%, N 44%"}, {"frequency_cm-1": 74, "symmetry": "Ag", "relative_intensity": null, "raman_active": true, "kinetic_energy": "Na 57%, N 39%"}, {"frequency_cm-1": 87, "symmetry": "B2g", "relative_intensity": null, "raman_active": true, "kinetic_energy": "Na 55%, N 28%"}, {"frequency_cm-1": 110, "symmetry": "Au", "relative_intensity": null, "raman_active": false, "kinetic_energy": "N 43%, Na 39%, C 17%", "motion": "shifts CHN₂ groups"}, {"frequency_cm-1": 114, "symmetry": "B1u (∥ c)", "relative_intensity": 1, "raman_active": false, "kinetic_energy": "Na 66%, N 25%"}, {"frequency_cm-1": 116, "symmetry": "B1g", "relative_intensity": null, "raman_active": true, "kinetic_energy": "N 65%, C 30%", "motion": "shifts CHN₂ groups"}, {"frequency_cm-1": 124, "symmetry": "B3g", "relative_intensity": null, "raman_active": true, "kinetic_energy": "Na 82%, N 16%"}, {"frequency_cm-1": 127, "symmetry": "Ag", "relative_intensity": null, "raman_active": true, "kinetic_energy": "N 69%, C 24%", "motion": "shifts CHN₂ groups"}, {"frequency_cm-1": 131, "symmetry": "B2u (∥ b)", "relative_intensity": 0, "raman_active": false, "kinetic_energy": "N 67%, C 28%", "motion": "shifts CHN₂ groups"}, {"frequency_cm-1": 149, "symmetry": "Au", "relative_intensity": null, "raman_active": false, "kinetic_energy": "Na 61%, N 28%"}, {"frequency_cm-1": 150, "symmetry": "Ag", "relative_intensity": null, "raman_active": true, "kinetic_energy": "N 66%, C 29%", "motion": "shifts CHN₂ groups"}, {"frequency_cm-1": 161, "symmetry": "B1g", "relative_intensity": null, "raman_active": true, "kinetic_energy": "N 49%, Na 33%"}, {"frequency_cm-1": 165, "symmetry": "B2u (∥ b)", "relative_intensity": 4, "raman_active": false, "kinetic_energy": "N 85%", "motion": "turns CHN₂ groups"}, {"frequency_cm-1": 168, "symmetry": "B3g", "relative_intensity": null, "raman_active": true, "kinetic_energy": "N 65%, C 16%", "motion": "shifts CHN₂ groups"}, {"frequency_cm-1": 172, "symmetry": "B3u (∥ a)", "relative_intensity": 4, "raman_active": false, "kinetic_energy": "Na 53%, N 34%"}, {"frequency_cm-1": 178, "symmetry": "B1g", "relative_intensity": null, "raman_active": true, "kinetic_energy": "N 74%, Na 15%"}, {"frequency_cm-1": 192, "symmetry": "B3u (∥ a)", "relative_intensity": 0, "raman_active": false, "kinetic_energy": "N 67%, C 28%", "motion": "shifts CHN₂ groups"}, {"frequency_cm-1": 197, "symmetry": "B1u (∥ c)", "relative_intensity": 8, "raman_active": false, "kinetic_energy": "Na 60%, N 31%"}, {"frequency_cm-1": 202, "symmetry": "B2g", "relative_intensity": null, "raman_active": true, "kinetic_energy": "N 42%, Na 41%, C 17%", "motion": "shifts CHN₂ groups"}, {"frequency_cm-1": 204, "symmetry": "B3g", "relative_intensity": null, "raman_active": true, "kinetic_energy": "N 78%, C 15%", "motion": "turns CHN₂ groups"}, {"frequency_cm-1": 206, "symmetry": "Au", "relative_intensity": null, "raman_active": false, "kinetic_energy": "N 80%, H 18%", "motion": "turns CHN₂ groups"}, {"frequency_cm-1": 211, "symmetry": "B3u (∥ a)", "relative_intensity": 4, "raman_active": false, "kinetic_energy": "N 85%", "motion": "turns CHN₂ groups"}, {"frequency_cm-1": 212, "symmetry": "B1u (∥ c)", "relative_intensity": 2, "raman_active": false, "kinetic_energy": "N 62%, Na 34%", "motion": "turns CHN₂ groups"}, {"frequency_cm-1": 213, "symmetry": "Ag", "relative_intensity": null, "raman_active": true, "kinetic_energy": "N 54%, Na 37%"}, {"frequency_cm-1": 217, "symmetry": "B2g", "relative_intensity": null, "raman_active": true, "kinetic_energy": "Na 50%, N 50%"}, {"frequency_cm-1": 226, "symmetry": "B2u (∥ b)", "relative_intensity": 10, "raman_active": false, "kinetic_energy": "Na 57%, N 33%"}, {"frequency_cm-1": 241, "symmetry": "B1g", "relative_intensity": null, "raman_active": true, "kinetic_energy": "Na 80%, N 19%"}, {"frequency_cm-1": 257, "symmetry": "B2u (∥ b)", "relative_intensity": 0, "raman_active": false, "kinetic_energy": "Na 97%"}, {"frequency_cm-1": 258, "symmetry": "B1g", "relative_intensity": null, "raman_active": true, "kinetic_energy": "Na 69%, N 23%"}, {"frequency_cm-1": 383, "symmetry": "B1u (∥ c)", "relative_intensity": 15, "raman_active": false, "kinetic_energy": "H 78%", "motion": "turns CHN₂ groups"}, {"frequency_cm-1": 384, "symmetry": "Au", "relative_intensity": null, "raman_active": false, "kinetic_energy": "H 72%, N 21%", "motion": "turns CHN₂ groups"}, {"frequency_cm-1": 413, "symmetry": "B2g", "relative_intensity": null, "raman_active": true, "kinetic_energy": "H 88%", "motion": "turns CHN₂ groups"}, {"frequency_cm-1": 430, "symmetry": "B3g", "relative_intensity": null, "raman_active": true, "kinetic_energy": "H 89%", "motion": "turns CHN₂ groups"}, {"frequency_cm-1": 599, "symmetry": "B2u (∥ b)", "relative_intensity": 3, "raman_active": false, "kinetic_energy": "C 58%, N 26%, H 16%", "motion": "bends CHN₂ groups"}, {"frequency_cm-1": 602, "symmetry": "B3u (∥ a)", "relative_intensity": 2, "raman_active": false, "kinetic_energy": "C 61%, N 24%", "motion": "bends CHN₂ groups"}, {"frequency_cm-1": 603, "symmetry": "Ag", "relative_intensity": null, "raman_active": true, "kinetic_energy": "C 58%, N 27%, H 15%", "motion": "bends CHN₂ groups"}, {"frequency_cm-1": 608, "symmetry": "B1g", "relative_intensity": null, "raman_active": true, "kinetic_energy": "C 61%, N 25%", "motion": "bends CHN₂ groups"}, {"frequency_cm-1": 631, "symmetry": "B1u (∥ c)", "relative_intensity": 0, "raman_active": false, "kinetic_energy": "C 65%, N 26%", "motion": "bends CHN₂ groups"}, {"frequency_cm-1": 632, "symmetry": "Au", "relative_intensity": null, "raman_active": false, "kinetic_energy": "C 64%, N 28%", "motion": "bends CHN₂ groups"}, {"frequency_cm-1": 632, "symmetry": "B2g", "relative_intensity": null, "raman_active": true, "kinetic_energy": "C 69%, N 30%", "motion": "bends CHN₂ groups"}, {"frequency_cm-1": 632, "symmetry": "B3g", "relative_intensity": null, "raman_active": true, "kinetic_energy": "C 69%, N 30%", "motion": "bends CHN₂ groups"}, {"frequency_cm-1": 1124, "symmetry": "Ag", "relative_intensity": null, "raman_active": true, "kinetic_energy": "H 76%", "motion": "bends CHN₂ groups"}, {"frequency_cm-1": 1128, "symmetry": "B2u (∥ b)", "relative_intensity": 28, "raman_active": false, "kinetic_energy": "H 77%", "motion": "bends CHN₂ groups"}, {"frequency_cm-1": 1145, "symmetry": "B1g", "relative_intensity": null, "raman_active": true, "kinetic_energy": "H 79%", "motion": "bends CHN₂ groups"}, {"frequency_cm-1": 1153, "symmetry": "B3u (∥ a)", "relative_intensity": 0, "raman_active": false, "kinetic_energy": "H 80%", "motion": "bends CHN₂ groups"}, {"frequency_cm-1": 1239, "symmetry": "B1g", "relative_intensity": null, "raman_active": true, "kinetic_energy": "N 95%", "motion": "stretches C–N"}, {"frequency_cm-1": 1241, "symmetry": "Ag", "relative_intensity": null, "raman_active": true, "kinetic_energy": "N 94%", "motion": "stretches C–N"}, {"frequency_cm-1": 1242, "symmetry": "B2u (∥ b)", "relative_intensity": 4, "raman_active": false, "kinetic_energy": "N 95%", "motion": "stretches C–N"}, {"frequency_cm-1": 1245, "symmetry": "B3u (∥ a)", "relative_intensity": 0, "raman_active": false, "kinetic_energy": "N 97%", "motion": "stretches C–N"}, {"frequency_cm-1": 2151, "symmetry": "Ag", "relative_intensity": null, "raman_active": true, "kinetic_energy": "C 68%, N 31%", "motion": "stretches C–N"}, {"frequency_cm-1": 2165, "symmetry": "B1g", "relative_intensity": null, "raman_active": true, "kinetic_energy": "C 68%, N 31%", "motion": "stretches C–N"}, {"frequency_cm-1": 2170, "symmetry": "B2u (∥ b)", "relative_intensity": 100, "raman_active": false, "kinetic_energy": "C 69%, N 30%", "motion": "stretches C–N"}, {"frequency_cm-1": 2241, "symmetry": "B3u (∥ a)", "relative_intensity": 4, "raman_active": false, "kinetic_energy": "C 68%, N 31%", "motion": "stretches C–N"}, {"frequency_cm-1": 3458, "symmetry": "Ag", "relative_intensity": null, "raman_active": true, "kinetic_energy": "H 93%", "motion": "stretches N–H"}, {"frequency_cm-1": 3458, "symmetry": "B2u (∥ b)", "relative_intensity": 2, "raman_active": false, "kinetic_energy": "H 93%", "motion": "stretches N–H"}, {"frequency_cm-1": 3458, "symmetry": "B1g", "relative_intensity": null, "raman_active": true, "kinetic_energy": "H 93%", "motion": "stretches N–H"}, {"frequency_cm-1": 3459, "symmetry": "B3u (∥ a)", "relative_intensity": 14, "raman_active": false, "kinetic_energy": "H 93%", "motion": "stretches N–H"}]}, "structure": {"cell": {"a": 3.461, "b": 10.395, "c": 6.424}, "sites": [["Na", "4c", 0.2326, 0.25, 0], ["C", "4d", 0.1964, 0.5494, 0.25], ["N", "4d", 0.119, 0.4299, 0.25], ["N", "4d", 0.2946, 0.6593, 0.25], ["H", "4d", 0.1712, 0.9133, 0.25]], "relaxed_in": "r²SCAN", "starting_structure": "a measured one from the Crystallography Open Database"}, "ground_state": {"method": "r²SCAN", "program": "dft", "energy_above_hull_meV_per_atom": 41, "magnetic_order": "none"}, "notes_on_the_results": {"notes": ["The Born charges, as means over directions and each element's atoms, are 1.15 for Na, 1.01 for C, −1.27 for N and 0.38 for H. A line's dipole needn't follow from the mean Born charges, since their principal values run from 0.08 to 2.80 for C and from −2.46 to −0.60 for N."]}, "run_times": {"this_property": ["r²SCAN DFPT Γ-point phonons, permittivity and Born charges with their ground state (20 atoms, 48 k-points, further k-points of its own for the field's response): 23 s on 16 vCPUs (AMD EPYC)."]}}